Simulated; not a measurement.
{"formula": "SmAsO4", "space_group": "I4_1/amd", "property": "relaxed structure and formation energy", "method": {"name": "r²SCAN", "program": "our DFT code", "known_error": "On compounds of trivalent lanthanides with 4f in the core in our tests, it missed measured volumes by 1.5% and five formation enthalpies by 0.1 eV per atom on average. Its competing phases and elements may have used one too. Put on one zero, their energies agreed within 0.13 meV per atom in nine of ten, but about one magnetic run in fifty ended in another state."}, "notes": ["A learned potential took the relaxation's first steps, and DFT finished it. No distortion of lower symmetry was looked for, except any that an order of spins or orbitals brings, so the crystal may be unstable against one.", "The hull is built from a list of measured and predicted phases of these elements, in the same method. Most of those were relaxed by a learned potential and then loosely by DFT, which in a few left the potential's cell as it was.", "The formation energy is relative to rhombohedral Sm, black As (not its usual form) and O₂ molecules.", "Sm is calculated as trivalent, with its 4f electrons held in the core, so their moment and levels are left out. Its PAW file is pslibrary's, regenerated with an added f projector that was set by agreement with VASP.", "Holding 4f in the core leaves false steps in formation energy from one lanthanide to the next. In our tests against measurement, and relative to La₂O₃, the sesquioxides in plain r²SCAN are bound too weakly by 0.4 eV for each Pr, 0.25 for Nd and 0.1 for Sm, and too strongly by up to 0.1 for Tb to Er and 0.2 for Tm. Gd's and Lu's, with 4f in the valence, are 0.15 and 0.2 too weak on that scale. The steps are smaller in alloys. The energy above the hull mostly cancels these steps. A frozen 4f shell overstates the lanthanides' contraction. In our r²SCAN tests against measured cells, insulators' volumes were typically 2% too large with Pr or Nd and 1 to 2% too small with Dy to Tm, against 0.5% too large with Y, La or Lu. Sm's empty 4f level may really lie below the conduction band, and narrow the gap.", "The gap in r²SCAN is usually too narrow, unless a real 4f level lies inside it."], "values": {"formation_energy_eV_per_atom": -2.601, "energy_above_hull_meV_per_atom": 0, "band_gap_eV": 4.85, "gap_is_direct": true, "least_direct_gap_eV": 4.85, "density_g_per_cm3": 5.79, "volume_Å3_per_atom": 13.82, "magnetic_order_without_4f_moments": "none", "dimensions_of_bonding": 3, "is_polar": false, "nearest_neighbours_Å": {"As–O": 1.69, "Sm–O": 2.37}, "neighbours": {"Sm": "8 O (4 at 2.37 and 4 at 2.47 Å) [distorted SmO₈ triangular dodecahedron]", "As": "4 O at 1.69 Å [AsO₄ tetrahedron, angles 100 to 114°]", "O": "1 As at 1.69 Å and 2 Sm at 2.37 and 2.47 Å"}, "shortest_distances_of_other_pairs_Å": {"Sm–Sm": 3.94}, "lowest_mixture_of_other_formulas": [{"formula": "Sm3AsO7", "space_group": "Cmcm", "share_of_atoms": 0.611, "formation_energy_eV_per_atom": -3.057, "structure_is_by_analogy": true}, {"formula": "As2O5", "space_group": "P2_12_12_1", "share_of_atoms": 0.389, "formation_energy_eV_per_atom": -1.209, "structure_is_from": "the Materials Project"}], "energy_above_that_mixture_meV_per_atom": -262}, "structure": {"origin_choice": 2, "cell": {"a": 7.204, "c": 6.389}, "sites": [["Sm", "4a", 0, 0.75, 0.125], ["As", "4b", 0, 0.25, 0.375], ["O", "16h", 0, 0.0706, 0.2048]], "relaxed_in": "r²SCAN", "before_relaxation": {"source": "a calculated one from the Materials Project", "space_group": "I4_1/amd", "origin_choice": 2, "cell": {"a": 7.212, "c": 6.405}, "sites": [["Sm", "4a", 0, 0.75, 0.125], ["As", "4b", 0, 0.25, 0.375], ["O", "16h", 0, 0.0704, 0.204]]}}, "measured": ["The measured highest Raman-active phonon that isn't an LO mode is 879 cm⁻¹, the highest Raman-active mode, at room temperature, by Raman scattering, on a single crystal (Barros de Oliveira, thesis, 2012)."], "notes_on_the_results": {"notes": ["Through its 8 O, Sm shares edges with 4 Sm and 2 As, and corners with 4 As. Through its 4 O, As shares edges with 2 Sm, and corners with 4 Sm.", "Another structure of this formula, one from the Materials Project in space group I4_1/a, lies 1 meV per atom above the crystal, which counts as a tie, and its volume is about 11% smaller.", "The relaxed crystal is itself among the listed phases, one from the Materials Project, and the Materials Project or the COD lists a sample in its space group.", "No moments survive from a start with parallel spins.", "The band gap is direct, at Γ."]}, "run_times": {"relaxation_and_ground_state": ["Our DFT code, r²SCAN single point, 2 runs (12 atoms): 6 s (6×6×6 k-mesh) and 8 s (4×4×4 k-mesh, spin-polarised) on 4 vCPUs (AMD EPYC).", "Our DFT code, r²SCAN relaxation (12 atoms, 4×4×4 k-mesh, 6 steps): 7 s on 4 vCPUs (AMD EPYC).", "Our DFT code, r²SCAN single point with band energies, 3 runs (12 atoms, 4×4×4 k-mesh): from 6 s (bands at 10 k-points) to 9 s (bands at 60 k-points) on 4 vCPUs (AMD EPYC), summing to 22 s.", "Together these used 2.9 vCPU-minutes."]}}